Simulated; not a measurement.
{"formula": "TlHgAsS3", "space_group": "Cmce", "property": "orbital make-up of the electronic states", "method": {"name": "r²SCAN+rVV10, with Löwdin's projections of the states", "program": "our DFT code", "known_error": "In our tests on 61 crystals, our DFT code and VASP agreed within 0.05 eV on a centre and 1 point on a share nine times in ten, but another choice of orbitals often changes a share by 10 to 60% of itself, and typically moves a centre by 0.1 eV, or by 0.3 for an early metal's d and 0.7 for a metal's p."}, "notes": ["Our DFT code projects the states on free atoms' orbitals, made orthogonal by Löwdin's method, and our own script averages over energy, so counts and shares are approximate.", "A shell's centre is the mean energy of the middle 80% of its filled states, over all its element's atoms, and its marks are the means around their 10% and 90% points. Its count includes its share of the bonds, so a formally empty shell has one too.", "Energies are from the valence-band top, and states are counted down to −17 eV. A shell may have gaps between its marks, so its centre is a mean and needn't be a level. Weight in a distant band can pull a mark far out, and the centre too.", "The shares of the highest filled and the lowest empty state are means over any states that are degenerate with them. Those within 0.3 eV can differ, since a flatter band nearby can outweigh that state.", "These states are calculated without spin–orbit coupling, which would split Hg 5d and Tl 6p.", "The remaining notes are on the crystal's structure and ground state.", "The gap in r²SCAN+rVV10 is typically 20 to 30% too narrow, by our tests."], "caution": "Some of these results are doubtful; see the notes after them.", "values": {"filled_shells": {"Tl 6s": {"electrons_per_atom": 1.9, "centre_eV": -4.11, "lower_mark_eV": -6.1, "upper_mark_eV": -0.7}, "Tl 6p": {"electrons_per_atom": 1.0, "centre_eV": null, "lower_mark_eV": null, "upper_mark_eV": -1.0}, "Hg 5d": {"electrons_per_atom": 9.9, "centre_eV": -6.4, "lower_mark_eV": -6.8, "upper_mark_eV": -4.8}, "As 4s": {"electrons_per_atom": 1.7, "centre_eV": -10.79, "lower_mark_eV": -14.8, "upper_mark_eV": -3.0}, "As 4p": {"electrons_per_atom": 2.8, "centre_eV": null, "lower_mark_eV": null, "upper_mark_eV": -1.5}, "S 3p": {"electrons_per_atom": 4.6, "centre_eV": -2.55, "lower_mark_eV": -6.3, "upper_mark_eV": -0.6}}, "shares_within_0.3_eV_of_the_valence_band_top_percent": {"S 3p": 73, "Tl 6s": 12, "Hg 5d": 5, "As 4p": 4, "As 4s": 3, "Tl 6p": 2, "the rest": 3}, "shares_within_0.3_eV_of_the_conduction_band_bottom_percent": {"S 3p": 29, "As 4p": 14, "Tl 6p": 12, "As 4s": 3, "Tl 6s": 1, "Hg 5d": 1, "the rest": 42}, "shares_of_the_highest_filled_state_percent": {"S 3p": 74, "Tl 6s": 10, "Hg 5d": 7, "As 4p": 3, "As 4s": 3, "Tl 6p": 1, "the rest": 3}, "shares_of_the_lowest_empty_state_percent": {"S 3p": 28, "As 4p": 13, "Tl 6p": 13, "As 4s": 3, "Hg 5d": 1, "Tl 6s": 1, "the rest": 42}}, "structure": {"cell": {"a": 8.156, "b": 9.096, "c": 16.223}, "sites": [["Tl", "8f", 0, 0.1627, 0.0498], ["Hg", "8e", 0.25, 0.3313, 0.25], ["As", "8f", 0, 0.0768, 0.3917], ["S", "8f", 0, 0.1403, 0.2591], ["S", "16g", 0.2191, 0.0774, 0.606]], "relaxed_in": "r²SCAN+rVV10", "starting_structure": "a measured one from the Crystallography Open Database"}, "ground_state": {"method": "r²SCAN+rVV10", "program": "our DFT code", "energy_above_hull_meV_per_atom": 1, "magnetic_order": "none"}, "notes_on_the_results": {"notes": ["Part of Tl 6p lies far down, among the s bands, which pull its lower mark down to −13.5 eV, and can pull its centre too, which comes out at −4.61 eV, so neither is given as a value.", "Part of As 4p lies far down, among the s bands, which pull its lower mark down to −12.6 eV, and can pull its centre too, which comes out at −4.72 eV, so neither is given as a value.", "The rest of the states lies in shells that aren't named, such as most elements' outer s, or in no orbital, as between the atoms. At the conduction-band bottom it is so large that the named shells are a poor description. Most metals' empty p shells aren't projected on, so their neighbours' counts and shares take in part of that weight.", "The remaining notes are on the crystal's structure and ground state.", "Learned potentials relaxed some other structures of this formula and put them higher, and DFT didn't calculate them, so one may still be lower."]}, "run_times": {"this_property": ["Our DFT code, r²SCAN+rVV10 single point with density of states (24 atoms, 48 k-points, 324-point k-mesh for the density of states): 52 s on 16 vCPUs (AMD EPYC)."]}}